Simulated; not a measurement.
{"formula": "RbHg(OCN)3", "space_group": "Pnma", "property": "relaxed structure and formation energy", "method": {"name": "r²SCAN", "program": "dft", "known_error": "On compounds other than oxides and halides in our tests, it missed measured formation enthalpies by 0.06 eV per atom and volumes by 1.6% on average. Its competing phases and elements may have used any of our builds. Put on one zero, their energies agreed within 0.13 meV per atom in nine of ten, but about one magnetic run in fifty ended in another state."}, "notes": ["The values with spin–orbit coupling rest on a further run, with no atom moved. All the others leave it out.", "The hull is built from a list of measured and predicted phases of these elements, in the same method. Most of those were relaxed by a learned potential and then loosely by DFT, which in a few left the potential's cell as it was.", "A label such as C1 counts that element's sites, in the structure's order.", "Our list of phases has no other structure of this formula, so none was compared.", "The gap in r²SCAN is typically 20 to 30% too narrow, by our tests."], "values": {"formation_energy_eV_per_atom": -0.627, "energy_above_hull_meV_per_atom": 188, "cohesive_energy_eV_per_atom": 4.89, "band_gap_eV": 3.77, "gap_is_direct": false, "least_direct_gap_eV": 3.87, "density_g_per_cm3": 3.55, "volume_Å3_per_atom": 17.54, "magnetic_order": "none", "formation_energy_with_spin_orbit_eV_per_atom": -0.626, "band_gap_with_spin_orbit_eV": 3.75, "least_direct_gap_with_spin_orbit_eV": 3.86, "dimensions_of_bonding": 3, "is_polar": false, "nearest_neighbours_Å": {"C–O": 1.18, "C–N": 1.2, "Hg–N": 2.1, "Rb–O": 2.9}, "neighbours": {"Rb": "5 O (2 at 2.90, 2 at 2.95 and 1 at 3.01 Å) and 3 N (1 at 3.06 and 2 at 3.07 Å)", "Hg": "4 N (1 at 2.10, 1 at 2.11 and 2 at 2.54 Å, the nearest two 169° apart) [HgN₄, with angles of 92, 94, 108 and 169°]", "C1, C2 and C3": "1 O at 1.18 to 1.20 Å and 1 N at 1.20 to 1.21 Å (O–C–N 177 to 179°)", "O1 and O2": "1 C at 1.19 to 1.20 Å and 2 Rb at 2.90 to 2.95 Å", "O3": "1 C at 1.18 Å and 1 Rb at 3.01 Å", "N1": "1 C at 1.21 Å and 1 Hg at 2.10 Å (C–N–Hg 120°)", "N2": "1 C at 1.20 Å, 1 Hg at 2.11 Å (C–N–Hg 121°) and 2 Rb at 3.07 Å", "N3": "1 C at 1.20 Å, 2 Hg at 2.54 Å and 1 Rb at 3.06 Å"}, "shortest_distances_of_other_pairs_Å": {"Hg–Hg": 3.92}, "lowest_mixture_of_other_formulas": [{"formula": "Rb2C2O5", "space_group": "P2_1", "share_of_atoms": 0.409, "formation_energy_eV_per_atom": -1.755, "structure_is_from": "our own calculations"}, {"formula": "N2", "space_group": "Pa-3", "share_of_atoms": 0.273, "formation_energy_eV_per_atom": -0.016, "structure_is_from": "the Materials Project"}, {"formula": "C", "share_of_atoms": 0.159}, {"formula": "Hg", "share_of_atoms": 0.091}, {"formula": "CO2", "space_group": "Pa-3", "share_of_atoms": 0.068, "formation_energy_eV_per_atom": -1.365, "structure_is_from": "the Materials Project"}], "energy_above_that_mixture_meV_per_atom": 188}, "structure": {"cell": {"a": 10.483, "b": 4.094, "c": 17.985}, "sites": [["Rb", "4c", 0.0855, 0.25, 0.1619], ["Hg", "4c", 0.1474, 0.25, 0.5352], ["C", "4c", 0.1277, 0.25, 0.3745], ["C", "4c", 0.1163, 0.25, 0.6962], ["C", "4c", 0.1269, 0.25, 0.9684], ["O", "4c", 0.0362, 0.25, 0.9277], ["O", "4c", 0.0415, 0.25, 0.7457], ["O", "4c", 0.1869, 0.25, 0.3184], ["N", "4c", 0.0617, 0.25, 0.4295], ["N", "4c", 0.1969, 0.25, 0.6487], ["N", "4c", 0.2164, 0.25, 0.0096]], "relaxed_in": "r²SCAN", "before_relaxation": {"source": "a calculated one from the Materials Cloud three-dimensional crystals database, as copied in the data set Massive Atomic Diversity", "space_group": "Pnma", "cell": {"a": 10.424, "b": 4.079, "c": 18.074}, "sites": [["Rb", "4c", 0.0825, 0.25, 0.1603], ["Hg", "4c", 0.1482, 0.25, 0.5378], ["C", "4c", 0.1182, 0.25, 0.3759], ["C", "4c", 0.1243, 0.25, 0.7009], ["C", "4c", 0.1287, 0.25, 0.9705], ["O", "4c", 0.0391, 0.25, 0.9282], ["O", "4c", 0.0579, 0.25, 0.7546], ["O", "4c", 0.1663, 0.25, 0.3161], ["N", "4c", 0.062, 0.25, 0.4346], ["N", "4c", 0.1978, 0.25, 0.6492], ["N", "4c", 0.2173, 0.25, 0.0132]]}}, "notes_on_the_results": {"notes": ["DFT reaches this structure both by itself and after a learned potential has taken the relaxation's first steps. No distortion of lower symmetry was looked for, except any that an order of spins or orbitals brings, so the crystal may be unstable against one.", "Through its 4 N, Hg shares corners with 2 Hg (Hg–N–Hg 108°). That count leaves out Rb, C and O.", "The formation energy is relative to bcc Rb, solid Hg, graphite, O₂ molecules and N₂ molecules.", "No moments survive from a start with parallel spins.", "The band gap is indirect, from a point near k = (0.5, 0.28, 0.2) to Γ. The least direct gap lies at Γ. Here k is in the reciprocal axes of the conventional cell."]}, "run_times": {"relaxation_and_ground_state": ["The learned potential PET-MAD, first guess at the structure, which DFT may not use (44 atoms): 14 s on 4 vCPUs (Intel Xeon).", "r²SCAN single point, 3 runs (44 atoms): from 15 s (16 k-points, spin-polarised) to 18 s (60 k-points) on 16 vCPUs (AMD EPYC), summing to 50 s.", "r²SCAN single point (44 atoms, 8 k-points): 20 s on 4 vCPUs (AMD EPYC).", "r²SCAN relaxation, 2 runs (44 atoms): 19 s (8 k-points, 7 steps) and 29 s (16 k-points, 9 steps) on 16 vCPUs (AMD EPYC).", "r²SCAN single point with band energies, 3 runs (44 atoms, 16 k-points): from 16 s (bands at 26 k-points) to 20 s (bands at 17 k-points) on 16 vCPUs (AMD EPYC), summing to 56 s.", "r²SCAN+SOC single point with band energies, 2 runs (44 atoms, 8 k-points, bands at 13 k-points): 26 to 47 s each on 16 vCPUs (AMD EPYC).", "Together these used 63 vCPU-minutes."]}}